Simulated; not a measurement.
{"formula": "La6GeBi2Te3", "space_group": "C2/m", "property": "relaxed structure and formation energy", "method": {"name": "r²SCAN+rVV10", "program": "dft"}, "notes": ["A learned potential took the relaxation's first steps, and DFT finished it. No distortion of lower symmetry was looked for, except any that an order of spins or orbitals brings, so the crystal may be unstable against one.", "The values with spin–orbit coupling rest on a further run, with no atom moved. All the others leave it out.", "The hull is built from a list of measured and predicted phases of these elements, in the same method. Most of those were relaxed by a learned potential and then loosely by DFT, which in a few left the potential's cell as it was.", "Without spin–orbit coupling, which lowers free atoms of Tl, Pb, Bi and Po, the cohesive energy is too high.", "The states at the Fermi level are averaged over about 0.1 eV.", "A label such as La1 counts that element's sites, in the structure's order.", "The formation energy is relative to double hcp La, diamond Ge, rhombohedral Bi and trigonal Te.", "Our list of phases has no other structure of this formula, so none was compared."], "structure": {"cell": {"a": 20, "b": 4.583, "c": 9.207, "beta": 103.08}, "sites": [["La", "4i", 0.1572, 0, 0.0797], ["La", "4i", 0.1663, 0, 0.5824], ["La", "4i", 0.4993, 0, 0.2281], ["Ge", "2a", 0, 0, 0], ["Bi", "4i", 0.3335, 0, 0.6658], ["Te", "2c", 0, 0, 0.5], ["Te", "4i", 0.3302, 0, 0.165]], "relaxed_in": "r²SCAN+rVV10", "before_relaxation": {"source": "a calculated one from the Alexandria database", "space_group": "C2/m", "cell": {"a": 20.083, "b": 4.601, "c": 9.24, "beta": 103.02}, "sites": [["La", "4i", 0.1572, 0, 0.0789], ["La", "4i", 0.1659, 0, 0.5831], ["La", "4i", 0.4991, 0, 0.2282], ["Ge", "2a", 0, 0, 0], ["Bi", "4i", 0.3335, 0, 0.6658], ["Te", "2c", 0, 0, 0.5], ["Te", "4i", 0.3301, 0, 0.1649]]}}, "values": {"formation_energy_eV_per_atom": -1.571, "energy_above_hull_meV_per_atom": 13, "cohesive_energy_eV_per_atom": 5.07, "band_gap_eV": 0.0, "states_at_fermi_level_per_eV_per_atom": 0.38, "unenhanced_sommerfeld_coefficient_mJ_per_K2_per_mol_of_atoms": 0.9, "density_g_per_cm3": 6.9, "volume_Å3_per_atom": 34.25, "magnetic_order": "none", "formation_energy_with_spin_orbit_eV_per_atom": -1.564, "band_gap_with_spin_orbit_eV": 0.0, "states_at_fermi_level_with_spin_orbit_per_eV_per_atom": 0.39, "dimensions_of_bonding": 3, "is_polar": false, "nearest_neighbours_Å": {"La–Ge": 3.06, "La–Bi": 3.24, "La–Te": 3.24}, "neighbours": {"La1": "1 Ge at 3.06 Å, 2 Bi at 3.25 Å and 3 Te (2 at 3.26 and 1 at 3.37 Å)", "La2": "3 Bi (2 at 3.24 and 1 at 3.26 Å) and 3 Te (1 at 3.24 and 2 at 3.25 Å)", "La3": "2 Ge at 3.11 Å, 1 Bi at 3.26 Å and 3 Te (1 at 3.30 and 2 at 3.39 Å)", "Ge": "6 La (2 at 3.06 and 4 at 3.11 Å) [octahedron, angles 85 to 95°]", "Bi": "6 La (2 at 3.24, 2 at 3.25 and 2 at 3.26 Å) [octahedron, angles 84 to 93°]", "Te1": "6 La (2 at 3.24 and 4 at 3.39 Å) [TeLa₆ octahedron, angles 85 to 95°]", "Te2": "6 La at 3.25 to 3.37 Å [TeLa₆ octahedron, angles 83 to 94°]"}, "lowest_mixture_of_other_formulas": [{"formula": "La3Bi2Te", "space_group": "Immm", "share_of_atoms": 0.5, "formation_energy_eV_per_atom": -1.51, "structure_is_from": "OQMD"}, {"formula": "La3GeTe2", "space_group": "Fddd", "share_of_atoms": 0.5, "formation_energy_eV_per_atom": -1.658, "structure_is_from": "Alexandria"}], "energy_above_that_mixture_meV_per_atom": 13}, "notes_on_the_results": {"notes": ["Through its 3 Te, each La shares edges with 3 La, and corners with 9 La (La–Te–La 83 to 180°). That count leaves out Ge and Bi.", "No lower state came from starting with parallel spins."], "on_the_method": {"known_error": "On compounds with a large volume per atom in our tests, it missed measured formation enthalpies by 0.06 eV per atom and volumes by 1.7% on average. Its competing phases and elements may have used any of our builds. Put on one zero, their energies agreed within 0.13 meV per atom in nine of ten, but about one magnetic run in fifty ended in another state."}}, "run_times": {"relaxation_and_ground_state": ["The learned potential PET-MAD, first guess at the structure, which DFT may not use (12 atoms): 12 s on 4 vCPUs (AMD EPYC).", "r²SCAN+rVV10 single point (12 atoms, 24 k-points, spin-polarised): 25 s on 4 vCPUs (AMD EPYC).", "r²SCAN+rVV10 single point, 4 runs (12 atoms): from 10 s (96 k-points, light settings) to 20 s (240 k-points) on 16 vCPUs (AMD EPYC), summing to 57 s.", "r²SCAN+rVV10 relaxation (12 atoms, 96 k-points, 5 steps): 22 s on 16 vCPUs (AMD EPYC).", "r²SCAN+rVV10 single point with band energies (12 atoms, 135 k-points, bands at 182 k-points): 28 s on 16 vCPUs (AMD EPYC).", "r²SCAN+rVV10 single point with density of states (12 atoms, 64 k-points, 512-point k-mesh for the density of states): 20 s on 16 vCPUs (AMD EPYC).", "r²SCAN+rVV10+SOC single point with density of states (12 atoms, 64 k-points, 512-point k-mesh for the density of states): 2.0 min on 16 vCPUs (AMD EPYC).", "Together these used 68 vCPU-minutes."]}}